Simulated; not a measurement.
{"formula": "Na2Bi2PaSe6", "space_group": "C2/m", "property": "Bader charges", "method": {"name": "r²SCAN+rVV10, with Bader's analysis of the density", "program": "our DFT code", "known_error": "In our tests on over 100 crystals, our DFT code's and VASP's mean charges of an element differed by 0.01 e in the median, and by about 0.3 e at most, in perchlorates, where our DFT code's match a calculation with all the electrons."}, "notes": ["A Bader charge is not an oxidation state: in a salt it's usually smaller, and in an alloy it also counts how the atoms share the space.", "Our own script averages the atoms' charges, and gives any maximum of the density on a bond between two like atoms of a non-metal or metalloid to those atoms.", "The values leave out spin–orbit coupling.", "The remaining notes are on the crystal's structure and ground state.", "Few compounds of Pa have been made, so a missing competing phase is likelier than usual.", "A partly filled 5f shell has several states in r²SCAN, and a calculation can end in one that is up to 0.1 eV per atom above the lowest, with another gap and another ranking of the magnetic orders.", "r²SCAN puts the filled 5f levels of protactinium too high and the empty ones too low, so the real gap may be much wider than r²SCAN's.", "The ground state's two gaps alone don't show whether spin–orbit coupling has inverted the bands.", "With spin–orbit coupling a gap in r²SCAN+rVV10 is usually too narrow, unless the bands are inverted, so it needn't be nearer the real one than the gap without.", "r²SCAN+rVV10 can choose the wrong magnetic order, or give one to a crystal that really has none."], "caution": "The crystal's structure or ground state is in some doubt; see the notes after the results.", "values": {"mean_charges_e": {"Na": 0.86, "Bi": 1.18, "Pa": 2.1, "Se": -1.03}, "mean_basin_volumes_Å3": {"Na": 9.7, "Bi": 23.4, "Pa": 21.5, "Se": 37.4}}, "structure": {"cell": {"a": 7.274, "b": 12.524, "c": 7.332, "beta": 109.99}, "sites": [["Na", "4g", 0, 0.1708, 0], ["Bi", "4h", 0, 0.3319, 0.5], ["Pa", "2c", 0, 0, 0.5], ["Se", "4i", 0.2402, 0, 0.2623], ["Se", "8j", 0.2447, 0.1647, 0.7377]], "relaxed_in": "r²SCAN+rVV10", "starting_structure": "a calculated one from the Alexandria database"}, "ground_state": {"method": "r²SCAN+rVV10", "program": "our DFT code", "energy_above_hull_meV_per_atom": 16, "magnetic_order": "ferromagnetic", "kind_of_order_is_decided_in_this_method": false}, "notes_on_the_results": {"notes": ["The remaining notes are on the crystal's structure and ground state.", "The ground state's moments on protactinium are the spins alone, without the orbital moments that spin–orbit coupling brings. The real moments on protactinium, and their order, may be quite different, or they may vanish.", "The magnetic order is undecided, since the lowest states are too close to rank with confidence. The spins lie 7.2 Å or more apart and hardly couple, so they would be paramagnetic at all but the lowest temperatures."]}, "run_times": {"this_property": ["Our DFT code, r²SCAN+rVV10 single point with Bader charges (11 atoms, 120 k-points, spin-polarised): 82 s on 16 vCPUs (Intel Xeon)."]}}